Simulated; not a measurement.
{"formula": "PdNpI6", "space_group": "C2/m", "property": "magnetic ordering temperature, exchange couplings and magnons", "method": {"name": "r²SCAN+rVV10 fit to collinear orders' energies, with a classical Monte Carlo", "program": "The DFT code and UppASD 6.0.2", "known_error": "Our tests had too few crystals with such spins to give its error."}, "notes": ["The couplings are from the energies of collinear orders, with the relaxed crystal held. 16 runs were made, in cells of up to 32 atoms. The k-meshes have 16 to 32 points.", "The Curie–Weiss temperature is much rougher than an ordering temperature, and can have the wrong sign where couplings compete.", "With the same couplings, quantum spins S would have mean-field and Curie–Weiss temperatures (S + 1)/S times as large as these classical ones.", "The remaining notes are on the crystal's structure and ground state.", "A partly filled 5f shell has several states in r²SCAN, and a calculation can end in one that is up to 0.1 eV per atom above the lowest, with another gap and another ranking of the magnetic orders.", "The ground state's moments on neptunium are the spins alone, without the orbital moments that spin–orbit coupling brings. The real moments on neptunium, and their order, may be quite different, or they may vanish.", "r²SCAN puts the filled 5f levels of neptunium too high and the empty ones too low, so the real gap may be much wider than r²SCAN's, as it was by 1.5 to 2 eV in our tests of three dioxides.", "With spin–orbit coupling a gap in r²SCAN+rVV10 is usually too narrow, so it needn't be nearer the real one than the gap without.", "r²SCAN+rVV10 can choose the wrong magnetic order, or give one to a crystal that really has none."], "caution": "Some of these results are doubtful; see the notes after them.", "values": {"neel_temperature_K": null}, "structure": {"cell": {"a": 7.513, "b": 12.026, "c": 8.195, "beta": 122.33}, "sites": [["Pd", "2a", 0, 0, 0], ["Np", "2c", 0, 0, 0.5], ["I", "4i", 0.459, 0, 0.733], ["I", "8j", 0.0121, 0.1639, 0.2241]], "relaxed_in": "r²SCAN+rVV10", "starting_structure": "a calculated one from the Alexandria database"}, "ground_state": {"method": "r²SCAN+rVV10", "program": "dft", "energy_above_hull_meV_per_atom": 46, "magnetic_order": "antiferromagnetic"}, "notes_on_the_results": {"notes": ["The fit is too poor for any of the figures below to be given as a value. Such a misfit comes from couplings of more than two spins, from orbitals that are filled differently in different orders, or from longer couplings than could be fitted.", "They are fitted to E = −Σ J e·e over pairs of unit vectors, so a positive J favours parallel spins. There are 5 couplings, out to 9.2 Å, which take in those of longer bonds. Of the couplings, 4 are too small to tell from none, and taken as none. The fit misses the energies by 71 meV per spin, where those energies span 220 meV per spin. The spins are Np 3.0 μB, by the orders' net moments. Spin–orbit coupling is left out, and the functional describes the f moments of Np badly, so what follows may be far from the truth.", "The chief couplings in meV, each with the first atom's number of such neighbours and how their spins lie: Np–Np −64.4 (2 at 8.19 Å, opposed).", "All of one atom's couplings add up to: Np +129 meV. In such a sum each counts as positive where it favours this order. In the model, parallel spins lie 129 meV per spin above this order, with the structure held.", "In the model this order is stable against every small turn, so no spiral, canting or other order lies lower.", "In a classical Monte Carlo (UppASD) it orders at 16 K, against 498 K in mean field. Its couplings of over a twentieth of the strongest join the spins only into chains. The Monte Carlo's figure then rests on what little holds the order together, and on the shape of the sample that was simulated, so it isn't given as a value. Whether and where the real crystal orders would also depend on quantum fluctuations and on the anisotropy, which is left out. The Curie–Weiss temperature is −498 K for these classical spins.", "Magnons, by UppASD's linear spin-wave theory without anisotropy: their band is 86 meV wide, and long waves travel at 110 km/s in the fastest direction. The long waves' speed in the slowest direction couldn't be settled. But the long waves depend too much on distant couplings for that to be given as a value.", "The remaining notes are on the crystal's structure and ground state.", "Started from a learned potential's guess instead, DFT relaxes the crystal into another form, with space group C2/m and 39.31 Å³ per atom, which is 10 meV per atom lower, and which the energy above the hull doesn't count.", "The ground state's band edges weren't searched for again with spin–orbit coupling, so its gap with that may be too wide."]}, "run_times": {"this_property": ["r²SCAN+rVV10 single point, 15 runs (spin-polarised): from 1.9 min (16 atoms, 30 k-points) to 33 min (32 atoms, 16 k-points) on 16 vCPUs (Intel Xeon), summing to 1.7 h.", "r²SCAN+rVV10 single point (32 atoms, 16 k-points, spin-polarised): 16 min on 32 vCPUs (Intel Xeon).", "UppASD, classical Heisenberg Monte Carlo temperature scan with the model's ground state and spin waves (2 spins and 2 couplings per cell, supercells of some thousands of spins): 27 s on 16 vCPUs (AMD EPYC).", "Together these used 36 vCPU-hours."]}}